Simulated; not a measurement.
{"formula": "La3AgZn2", "space_group": "P4/mmm", "property": "electric field gradients and quadrupole couplings", "method": {"name": "r²SCAN", "program": "dft", "known_error": "In our tests on 74 crystals, none a known magnet or with a U, 83 quadrupole couplings lay typically 10% from the measured ones, but small ones can be far off, and in four salts with nearly degenerate d orbitals Fe's Mössbauer splittings were mostly 1.6 to 3 times too large."}, "notes": ["The gradients are for atoms at rest. Vzz is the tensor's principal value of largest size. A coupling is the size of eQVzz/h, for the isotope's tabulated quadrupole moment Q (Stone, IAEA, INDC(NDS)-0833, 2021). A site's number counts its element's sites in the structure's order.", "The gradients are those of the magnetic state, whose order, uneven filling of the orbitals or slight distortion can give a site a gradient or an asymmetry that the structure's symmetry forbids. Where it makes a site's atoms differ, the largest is given. An NQR line leaves out the hyperfine field of that order, which would split it."], "caution": "Some of these results are doubtful; see the notes after them.", "values": {"sites": {"La1": {"Vzz_1e21_V_per_m2": 6.72, "asymmetry": 0.0, "Vzz_axis": "along c", "isotope": "139La", "quadrupole_coupling_size_MHz": 33.5, "highest_NQR_line_MHz": 7.18}, "La2": {"Vzz_1e21_V_per_m2": -0.49, "asymmetry": 0.0, "Vzz_axis": "along c", "isotope": "139La", "quadrupole_coupling_size_MHz": 2.46, "highest_NQR_line_MHz": 0.528}, "Ag": {"Vzz_1e21_V_per_m2": -1.31, "asymmetry": 0.0}, "Zn": {"Vzz_1e21_V_per_m2": 0.71, "asymmetry": 0.0, "isotope": "67Zn", "quadrupole_coupling_size_MHz": 2.08, "highest_NQR_line_MHz": 0.624}}}, "structure": {"cell": {"a": 3.789, "c": 11.225}, "sites": [["La", "1a", 0, 0, 0], ["La", "2g", 0, 0, 0.3249], ["Ag", "1d", 0.5, 0.5, 0.5], ["Zn", "2h", 0.5, 0.5, 0.1611]], "relaxed_in": "r²SCAN", "starting_structure": "a calculated one from the Alexandria database"}, "ground_state": {"method": "r²SCAN", "program": "dft", "energy_above_hull_meV_per_atom": 0, "magnetic_order": "ferromagnetic", "kind_of_order_is_decided_in_this_method": false}, "notes_on_the_results": {"notes": ["At Ag and Zn, a coarser mesh of k-points may change the gradient by up to a quarter, or by 0.04 × 10²¹ V/m² where it is small.", "The remaining notes are on the crystal's structure and ground state.", "The magnetic order is undecided, since the lowest states are too close to rank with confidence. DFT often gives a metal weak moments that the real one lacks, so this one's may not be real."]}, "run_times": {"this_property": ["r²SCAN single point with electric field gradients, 2 runs (6 atoms, spin-polarised): 41 s (1,152 k-points) and 57 s (2,420 k-points) on 16 vCPUs (AMD EPYC)."]}}